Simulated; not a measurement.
{"formula": "CaP3", "space_group": "C2/m", "property": "Bader charges", "method": {"name": "r²SCAN, with Bader's analysis of the density", "program": "our DFT code", "known_error": "In our tests on over 100 crystals, our DFT code's and VASP's mean charges of an element differed by 0.01 e in the median, and by about 0.3 e at most, in perchlorates, where our DFT code's match a calculation with all the electrons."}, "notes": ["Sites are numbered by element in the order of the structure's list, and are given only where an element's atoms differ by 0.05 e or more.", "A Bader charge is not an oxidation state: in a salt it's usually smaller, and in an alloy it also counts how the atoms share the space.", "Our own script averages the atoms' charges, and gives any maximum of the density on a bond between two like atoms of a non-metal or metalloid to those atoms."], "caution": "The crystal's structure or ground state is in some doubt; see the notes after the results.", "structure": {"cell": {"a": 11.164, "b": 7.314, "c": 8.319, "beta": 105.99}, "sites": [["Ca", "4i", 0.0433, 0, 0.2334], ["Ca", "4i", 0.2977, 0, 0.7219], ["P", "4i", 0.3223, 0, 0.3392], ["P", "4i", 0.422, 0, 0.1397], ["P", "8j", 0.1013, 0.2554, 0.5205], ["P", "8j", 0.1491, 0.2469, 0.9925]], "relaxed_in": "r²SCAN", "starting_structure": "a guess, made by putting other elements into another crystal's structure, and relaxing or resizing it with learned potentials"}, "values": {"mean_charges_e": {"Ca": 1.47, "P": -0.49}, "charges_of_unlike_sites_e": {"P1": -0.22, "P2": -0.17, "P3": -0.65, "P4": -0.62}, "mean_basin_volumes_Å3": {"Ca": 14.0, "P": 22.5}}, "ground_state": {"method": "r²SCAN", "program": "our DFT code", "energy_above_hull_meV_per_atom": 16, "magnetic_order": "none"}, "notes_on_the_results": {"notes": ["The remaining notes are on the crystal's structure and ground state.", "The crystal lies 16 meV per atom above another structure of this formula, one from the Materials Project in space group P-1.", "In r²SCAN, a gap as narrow as this crystal's is often half the real one, or less."]}, "run_times": {"this_property": ["Our DFT code, r²SCAN single point with Bader charges (16 atoms, 144 k-points): 11 s on 16 vCPUs (AMD EPYC)."]}}